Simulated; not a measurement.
{"formula": "Tl2YNpO8", "space_group": "Cmmm", "property": "band gap", "method": {"name": "HSE06, without phonons or spin–orbit coupling, but for the values that name the coupling", "program": "dft", "known_error": "In our three tests on gaps that end in an empty f level, HSE06 without spin–orbit coupling lay 0 to 1.1 eV above the measured optical gap."}, "notes": ["HSE06's band edges were sought on its k-mesh, at points where the ground state's bands lie at or near their edges, and where its own levels pointed to a narrower gap. So a place that symmetry doesn't fix is usually taken from those bands, and is only rough.", "The change that spin–orbit coupling makes to the gap is from HSE06 made self-consistent with it.", "Coordinates of k are in the reciprocal axes of the conventional cell."], "structure": {"cell": {"a": 7.13, "b": 7.404, "c": 6.796}, "sites": [["Tl", "4k", 0, 0, 0.2468], ["Y", "2b", 0.5, 0, 0], ["Np", "2c", 0.5, 0, 0.5], ["O", "4g", 0.1948, 0, 0], ["O", "4h", 0.2024, 0, 0.5], ["O", "8n", 0, 0.3263, 0.2809]], "relaxed_in": "r²SCAN", "starting_structure": "a calculated one from the Alexandria database"}, "values": {"band_gap_eV": 2.11, "gap_type": "indirect", "valence_top_at": "near k = (0.49, 0, 0)", "conduction_bottom_at": "zone-boundary point k = (0, 0, 0.5)", "least_direct_gap_eV": 2.19, "least_direct_gap_at": "near k = (0.49, 0, 0)", "band_gap_with_spin_orbit_eV": 1.86, "least_direct_gap_with_spin_orbit_eV": 1.99}, "ground_state": {"method": "r²SCAN", "program": "dft", "energy_above_hull_meV_per_atom": 76, "band_gap_eV": 0.72, "band_gap_with_spin_orbit_eV": 0.55, "magnetic_order": "none"}, "notes_on_the_results": {"notes": ["The coupling changes the ground state's gap by at most a third, and on average narrows its direct gaps by under a third of the least one, so the bands are taken not to be inverted by it."]}, "run_times": {"this_property": ["HSE06 single point with band energies, 2 runs (12 atoms): 99 s (72 k-points, bands at 9 k-points) and 3.3 min (108 k-points, bands at 10 k-points) on 16 vCPUs (Intel Xeon).", "HSE06+SOC single point with band energies (12 atoms, 72 k-points, bands at 2 k-points): 12 min on 16 vCPUs (Intel Xeon).", "Together these used 4.5 vCPU-hours."]}}